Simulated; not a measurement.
{"formula": "CsThBr5", "space_group": "C2/c", "property": "Bader charges", "method": {"name": "r²SCAN+rVV10, with Bader's analysis of the density", "program": "our DFT code", "known_error": "In our tests on over 100 crystals, our DFT code's and VASP's mean charges of an element differed by 0.01 e in the median, and by about 0.3 e at most, in perchlorates, where our DFT code's match a calculation with all the electrons."}, "notes": ["A Bader charge is not an oxidation state: in a salt it's usually smaller, and in an alloy it also counts how the atoms share the space.", "Our own script averages the atoms' charges, and gives any maximum of the density on a bond between two like atoms of a non-metal or metalloid to those atoms.", "The values leave out spin–orbit coupling.", "The remaining notes are on the crystal's structure and ground state.", "The gap of a halide in r²SCAN+rVV10 is typically 25 to 35% too narrow, by our tests.", "With spin–orbit coupling a gap in r²SCAN+rVV10 is usually too narrow, so it needn't be nearer the real one than the gap without."], "caution": "The crystal's structure or ground state is in some doubt; see the notes after the results.", "values": {"mean_charges_e": {"Cs": 0.87, "Th": 2.44, "Br": -0.66}, "mean_basin_volumes_Å3": {"Cs": 40.3, "Th": 21.5, "Br": 41.3}}, "structure": {"cell": {"a": 12.657, "b": 7.857, "c": 11.909, "beta": 115.03}, "sites": [["Cs", "4e", 0, 0.5063, 0.25], ["Th", "4a", 0, 0, 0], ["Br", "4e", 0, 0.0256, 0.25], ["Br", "8f", 0.1319, 0.2996, 0.0515], ["Br", "8f", 0.1954, 0.2041, 0.6138]], "relaxed_in": "r²SCAN+rVV10", "starting_structure": "a calculated one from the Alexandria database"}, "ground_state": {"method": "r²SCAN+rVV10", "program": "our DFT code", "energy_above_hull_meV_per_atom": 82, "magnetic_order": "none"}, "notes_on_the_results": {"notes": ["The remaining notes are on the crystal's structure and ground state.", "The crystal's relaxation moved far from the starting structure."]}, "run_times": {"this_property": ["Our DFT code, r²SCAN+rVV10 single point with Bader charges (14 atoms, 75 k-points): 15 s on 16 vCPUs (Intel Xeon)."]}}